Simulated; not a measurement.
{"formula": "C7H16ClNO4", "space_group": "P2_1", "property": "orbital make-up of the electronic states", "method": {"name": "r²SCAN+rVV10, with Löwdin's projections of the states", "program": "our DFT code", "known_error": "In our tests on 61 crystals, our DFT code and VASP agreed within 0.05 eV on a centre and 1 point on a share nine times in ten, but another choice of orbitals often changes a share by 10 to 60% of itself, and typically moves a centre by 0.1 eV, or by 0.3 for an early metal's d and 0.7 for a metal's p."}, "notes": ["Our DFT code projects the states on free atoms' orbitals, made orthogonal by Löwdin's method, and our own script averages over energy, so counts and shares are approximate.", "A shell's centre is the mean energy of the middle 80% of its filled states, over all its element's atoms, and its marks are the means around their 10% and 90% points. Its count includes its share of the bonds, so a formally empty shell has one too.", "Energies are from the valence-band top, and states are counted down to −12 eV. A shell may have gaps between its marks, so its centre is a mean and needn't be a level. Weight in a distant band can pull a mark far out, and the centre too.", "The shares of the highest filled and the lowest empty state are means over any states that are degenerate with them. Those within 0.3 eV can differ, since a flatter band nearby can outweigh that state.", "The rest of the states lies in shells that aren't named, such as most elements' outer s, or in no orbital, as between the atoms.", "The remaining notes are on the crystal's structure and ground state.", "In a crystal of molecules, the gap in r²SCAN+rVV10 was typically 35 to 45% narrower than by G₀W₀ in our tests."], "caution": "Some of these results are doubtful; see the notes after them.", "values": {"filled_shells": {"C 2p": {"electrons_per_atom": 2.7, "centre_eV": -4.97, "lower_mark_eV": -8.9, "upper_mark_eV": -1.7}, "H 1s": {"electrons_per_atom": 0.6, "centre_eV": -5.3, "lower_mark_eV": -9.7, "upper_mark_eV": -1.6}, "O 2p": {"electrons_per_atom": 4.8, "centre_eV": -3.47, "lower_mark_eV": -8.0, "upper_mark_eV": -0.4}, "N 2p": {"electrons_per_atom": 3.6, "centre_eV": -7.12, "lower_mark_eV": -10.1, "upper_mark_eV": -3.2}, "Cl 3p": {"electrons_per_atom": 5.7, "centre_eV": -0.68, "lower_mark_eV": -1.6, "upper_mark_eV": -0.2}}, "shares_within_0.3_eV_of_the_valence_band_top_percent": {"O 2p": 55, "Cl 3p": 20, "C 2p": 14, "H 1s": 8, "the rest": 2}, "shares_within_0.3_eV_of_the_conduction_band_bottom_percent": {"H 1s": 31, "C 2p": 28, "O 2p": 4, "N 2p": 1, "Cl 3p": 1, "the rest": 35}, "shares_of_the_highest_filled_state_percent": {"O 2p": 46, "Cl 3p": 29, "C 2p": 12, "H 1s": 10, "the rest": 2}, "shares_of_the_lowest_empty_state_percent": {"C 2p": 32, "H 1s": 26, "O 2p": 5, "Cl 3p": 1, "the rest": 35}}, "structure": {"cell": {"a": 6.918, "b": 7.233, "c": 9.313, "beta": 91.79}, "sites": [["C", "2a", 0.0257, 0, 0.3098], ["C", "2a", 0.0583, 0.6871, 0.7336], ["C", "2a", 0.1368, 0.6994, 0.2061], ["C", "2a", 0.2253, 0.0216, 0.3832], ["C", "2a", 0.2708, 0.6799, 0.7754], ["C", "2a", 0.3307, 0.8376, 0.406], ["C", "2a", 0.3408, 0.7337, 0.2654], ["H", "2a", 0.0244, 0.2429, 0.1777], ["H", "2a", 0.0363, 0.7813, 0.6429], ["H", "2a", 0.0984, 0.3597, 0.8646], ["H", "2a", 0.0694, 0.4273, 0.617], ["H", "2a", 0.0512, 0.6218, 0.2822], ["H", "2a", 0.1161, 0.9523, 0.1019], ["H", "2a", 0.1413, 0.6256, 0.1044], ["H", "2a", 0.2489, 0.7531, 0.4812], ["H", "2a", 0.3037, 0.1951, 0.5345], ["H", "2a", 0.3146, 0.1095, 0.3152], ["H", "2a", 0.3206, 0.8182, 0.8049], ["H", "2a", 0.354, 0.6288, 0.6852], ["H", "2a", 0.4261, 0.5669, 0.9339], ["H", "2a", 0.4223, 0.8158, 0.1888], ["H", "2a", 0.4694, 0.0512, 0.7893], ["H", "2a", 0.4824, 0.4388, 0.4478], ["O", "2a", 0.1966, 0.108, 0.5171], ["O", "2a", 0.2936, 0.5578, 0.8949], ["O", "2a", 0.4348, 0.5604, 0.2857], ["O", "2a", 0.4787, 0.3684, 0.538], ["N", "2a", 0.0395, 0.8797, 0.1789], ["Cl", "2a", 0.293, 0.1091, 0.9714]], "relaxed_in": "r²SCAN+rVV10", "starting_structure": "a measured one from the Crystallography Open Database"}, "ground_state": {"method": "r²SCAN+rVV10", "program": "our DFT code", "energy_above_hull_meV_per_atom": 153, "magnetic_order": "none"}, "notes_on_the_results": {"notes": ["What a shell has below the lowest energy that is counted, as in the 2s bands of N, O and F, is left out, so its count can be short. That limit may run through a band here, so the marks and centres of N 2p may depend on it."]}, "run_times": {"this_property": ["Our DFT code, r²SCAN+rVV10 single point with density of states (58 atoms, 48 k-points, 384-point k-mesh for the density of states): 3.4 min on 16 vCPUs (Intel Xeon)."]}}